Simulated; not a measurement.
{"formula": "K3Al2(PO4)3", "space_group": "Pna2_1", "property": "relaxed structure and formation energy", "method": {"name": "r²SCAN", "program": "dft", "known_error": "On oxides and halides in our tests, it missed measured formation enthalpies by 0.07 eV per atom and volumes by 1% on average. Its competing phases and elements may have used any of our builds. Put on one zero, their energies agreed within 0.13 meV per atom in nine of ten, but about one magnetic run in fifty ended in another state."}, "notes": ["A learned potential took the relaxation's first steps, and DFT finished it. No distortion of lower symmetry was looked for, except any that an order of spins or orbitals brings, so the crystal may be unstable against one.", "The hull is built from a list of measured and predicted phases of these elements, in the same method. Most of those were relaxed by a learned potential and then loosely by DFT, which in a few left the potential's cell as it was.", "A label such as K1 counts that element's sites, in the structure's order.", "The formation energy is relative to bcc K, fcc Al, black P (measured enthalpies usually start from red P or else from white P, which lies higher) and O₂ molecules.", "Our list of phases has no other structure of this formula, so none was compared.", "The gap in r²SCAN is typically 20 to 30% too narrow, by our tests."], "values": {"formation_energy_eV_per_atom": -2.723, "energy_above_hull_meV_per_atom": 0, "cohesive_energy_eV_per_atom": 5.42, "band_gap_eV": 5.19, "gap_is_direct": true, "least_direct_gap_eV": 5.19, "density_g_per_cm3": 2.44, "volume_Å3_per_atom": 15.5, "magnetic_order": "none", "dimensions_of_bonding": 3, "is_polar": true, "nearest_neighbours_Å": {"P–O": 1.49, "Al–O": 1.73, "K–O": 2.63}, "neighbours": {"K1": "8 O (7 at 2.69 to 2.94 and 1 at 3.36 Å) [1 more O at 3.77 Å]", "K2": "8 O at 2.65 to 3.19 Å [1 more O at 3.54 Å]", "K3": "5 O (4 at 2.63 to 2.77 and 1 at 3.17 Å) [3 more O at 3.58 to 3.68 Å]", "Al1 and Al2": "4 O at 1.73 to 1.76 Å [AlO₄ tetrahedron, angles 103 to 117°]", "P1, P2 and P3": "4 O at 1.49 to 1.59 Å", "O1, O2 and O3": "1 P at 1.55 Å, 1 Al at 1.74 Å (P–O–Al 135 to 151°) and 1 K at 3.05 to 3.36 Å", "O4, O6, O8 and O12": "1 P at 1.49 to 1.51 Å and 3 K at 2.63 to 2.96 Å", "O5, O7, O9 and O11": "1 P at 1.55 to 1.59 Å, 1 Al at 1.73 to 1.76 Å (P–O–Al 127 to 138°) and 1 K at 2.77 to 2.99 Å", "O10": "1 P at 1.55 Å, 1 Al at 1.74 Å (P–O–Al 148°) and 2 K at 2.91 and 3.19 Å"}, "shortest_distances_of_other_pairs_Å": {"K–P": 3.32, "K–Al": 3.71, "K–K": 3.72}, "lowest_mixture_of_other_formulas": [{"formula": "K3Al(PO4)2", "space_group": "P2_1/m", "share_of_atoms": 0.525, "formation_energy_eV_per_atom": -2.628, "structure_is_by_analogy": true}, {"formula": "K3Al5(PO4)6", "space_group": "C2/c", "share_of_atoms": 0.475, "formation_energy_eV_per_atom": -2.801, "structure_is_by_analogy": true}], "energy_above_that_mixture_meV_per_atom": -12}, "structure": {"cell": {"a": 8.653, "b": 16.926, "c": 8.468}, "sites": [["K", "4a", 0.0106, 0.0982, 0], ["K", "4a", 0.046, 0.856, 0.0261], ["K", "4a", 0.1763, 0.4914, 0.7239], ["Al", "4a", 0.13, 0.332, 0.1829], ["Al", "4a", 0.1501, 0.6607, 0.194], ["P", "4a", 0.1581, 0.2862, 0.8362], ["P", "4a", 0.2074, 0.6874, 0.8288], ["P", "4a", 0.2382, 0.9976, 0.7561], ["O", "4a", 0.0296, 0.294, 0.7095], ["O", "4a", 0.0395, 0.6614, 0.7933], ["O", "4a", 0.0785, 0.2936, 0.9993], ["O", "4a", 0.0883, 0.0297, 0.6912], ["O", "4a", 0.1278, 0.5599, 0.2254], ["O", "4a", 0.1753, 0.1326, 0.2599], ["O", "4a", 0.2099, 0.4248, 0.1535], ["O", "4a", 0.2161, 0.8454, 0.309], ["O", "4a", 0.2158, 0.1994, 0.8279], ["O", "4a", 0.2219, 0.6903, 0.011], ["O", "4a", 0.2261, 0.7743, 0.7732], ["O", "4a", 0.2349, 0.976, 0.929]], "relaxed_in": "r²SCAN", "before_relaxation": {"source": "a measured one from the Crystallography Open Database", "space_group": "Pna2_1", "cell": {"a": 8.685, "b": 16.947, "c": 8.458}, "sites": [["K", "4a", 0.0133, 0.1013, 0], ["K", "4a", 0.0438, 0.8578, 0.0235], ["K", "4a", 0.1749, 0.4911, 0.7243], ["Al", "4a", 0.1311, 0.3315, 0.1811], ["Al", "4a", 0.1487, 0.6607, 0.1907], ["P", "4a", 0.1599, 0.2867, 0.833], ["P", "4a", 0.2034, 0.6887, 0.8259], ["P", "4a", 0.2392, 0.9973, 0.7541], ["O", "4a", 0.0309, 0.2959, 0.7085], ["O", "4a", 0.0367, 0.6645, 0.79], ["O", "4a", 0.0823, 0.2932, 0.9964], ["O", "4a", 0.089, 0.0272, 0.69], ["O", "4a", 0.1309, 0.5601, 0.221], ["O", "4a", 0.1816, 0.1344, 0.2567], ["O", "4a", 0.2074, 0.4249, 0.1527], ["O", "4a", 0.2141, 0.8446, 0.3068], ["O", "4a", 0.2162, 0.1996, 0.8217], ["O", "4a", 0.2169, 0.6903, 0.0057], ["O", "4a", 0.2251, 0.7751, 0.7707], ["O", "4a", 0.2375, 0.9767, 0.9258]]}}, "measured": ["Measured at an unlisted temperature: a = 8.685 Å, b = 16.947 Å and c = 8.458 Å (Inorganic Chemistry, 2000; COD 4320993). The relaxed volume is 0.4% smaller. In the measured cell, the relaxed fractional coordinates put every atom within 0.07 Å of its measured place."], "notes_on_the_results": {"notes": ["Through its 4 O, each Al shares corners with 4 P. Through their 4 O, P1 and P2 each share corners with 3 Al. Through its 4 O, P3 shares corners with 2 Al. That count leaves out K.", "The relaxed crystal is itself among the listed phases, one from the Materials Project, and the Materials Project or the COD lists a sample in its space group.", "No moments survive from a start with parallel spins.", "The band gap is direct, at Γ."]}, "run_times": {"relaxation_and_ground_state": ["The learned potential PET-MAD, first guess at the structure, which DFT may not use (80 atoms): 29 s on 4 vCPUs (AMD EPYC).", "r²SCAN single point, 2 runs (80 atoms): 18 s (8 k-points, spin-polarised) and 43 s (36 k-points) on 16 vCPUs (AMD EPYC).", "r²SCAN relaxation (80 atoms, 8 k-points, 7 steps): 30 s on 16 vCPUs (AMD EPYC).", "r²SCAN single point with band energies, 2 runs (80 atoms, 8 k-points): 21 s (bands at 4 k-points) and 41 s (bands at 28 k-points) on 16 vCPUs.", "Together these used 43 vCPU-minutes."]}}